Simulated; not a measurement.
{"formula": "Sc3ZrRu", "space_group": "C2/m", "property": "electric field gradients and quadrupole couplings", "method": {"name": "r²SCAN", "program": "dft", "known_error": "In our tests on 74 crystals, 83 quadrupole couplings of various elements lay typically 10% from the measured ones, and within 25% four times in five, though small ones can be far off."}, "notes": ["The gradients are for atoms at rest. Vzz is the tensor's principal value of largest size. A coupling is the size of eQVzz/h, for the isotope's tabulated quadrupole moment Q (Stone, IAEA, INDC(NDS)-0833, 2021). A site's number counts its element's sites in the structure's order."], "caution": "Some of these results are doubtful; see the notes after them.", "values": {"sites": {"Sc1": {"Vzz_1e21_V_per_m2": 0.94, "asymmetry": 0.58, "Vzz_axis": "towards a neighbouring Sc", "isotope": "45Sc", "quadrupole_coupling_size_MHz": 4.99, "highest_NQR_line_MHz": 1.03}, "Sc2": {"Vzz_1e21_V_per_m2": -2.38, "asymmetry": 0.71, "Vzz_axis": "at 36° to its shortest bond (to Ru)", "isotope": "45Sc", "quadrupole_coupling_size_MHz": 12.6, "highest_NQR_line_MHz": 2.57}, "Sc3": {"Vzz_1e21_V_per_m2": 1.46, "asymmetry": 0.76, "Vzz_axis": "at 37° to its shortest bond (to Zr)", "isotope": "45Sc", "quadrupole_coupling_size_MHz": 7.75, "highest_NQR_line_MHz": 1.56}, "Zr": {"Vzz_1e21_V_per_m2": 8.44, "asymmetry": 0.55, "isotope": "91Zr", "quadrupole_coupling_size_MHz": 35.9, "highest_NQR_line_MHz": 10.2}, "Ru": {"Vzz_1e21_V_per_m2": 5.36, "asymmetry": 0.46, "isotope": "101Ru", "quadrupole_coupling_size_MHz": 59.7, "highest_NQR_line_MHz": 17.2}}}, "structure": {"cell": {"a": 11.68, "b": 3.298, "c": 11.199, "beta": 93.63}, "sites": [["Sc", "4i", 0.1235, 0, 0.464], ["Sc", "4i", 0.2263, 0, 0.7456], ["Sc", "4i", 0.3684, 0, 0.0244], ["Zr", "4i", 0.0301, 0, 0.1954], ["Ru", "4i", 0.4483, 0, 0.3601]], "relaxed_in": "r²SCAN", "starting_structure": "a calculated one from the Alexandria database"}, "ground_state": {"method": "r²SCAN", "program": "dft", "energy_above_hull_meV_per_atom": 35, "magnetic_order": "none"}, "notes_on_the_results": {"notes": ["At Zr and Ru, a coarser mesh of k-points may change the gradient by up to a quarter, or by 0.04 × 10²¹ V/m² where it is small."]}, "run_times": {"this_property": ["r²SCAN single point with electric field gradients, 2 runs (10 atoms): 22 s (960 k-points) and 45 s (1,944 k-points) on 16 vCPUs (AMD EPYC)."]}}